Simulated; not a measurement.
{"step": "Mo(N(CH3)2)4* → Mo(CH3NCH2)(N(CH3)2)3* + H*", "covered_by": "I*, 8 in the cell, or 4.8 a nm²", "face": "tetragonal MoSi₂(112)", "about": "Part of a network of reactions for the thermal atomic layer deposition of MoSi2 on itself. The slab was cut from the crystal at rev-vdW-DF2's lattice (a = 3.215, c = 7.867 Å), and is 8.3 Å thick, with its lowest 57% of atoms held and Si outermost. In rev-vdW-DF2 it had the lowest surface energy of 19 endings of 9 low-index faces that aren't polar, each in its smallest cell, at chemical potentials midway between those of the film's equilibria with its two neighbouring solids. In rev-vdW-DF2's tests of this slab with Cl, CO and an adatom, a finer k-mesh than the energies' moved an energy of adsorption by up to 0.02 eV (1.8%), a wider cell (where the site was the same) by 0.03 eV (2.3%), and more held layers by 0.09 eV (7.4%), where the percentages are of those energies' mean size. Its outer atoms shift off their symmetric places, in patterns that lie within 0.02 eV a cell of one another. The film is taken to be this form of the crystal, though it may grow in another, or be amorphous.", "method": "Plane-wave PAW DFT in our DFT code. rev-vdW-DF2 made the structures and vibrations, from starts that learned potentials proposed, and r²SCAN+rVV10, optB88-vdW and RPBE are single points on those structures. optB88-vdW is close kin to rev-vdW-DF2, so their agreement shows little. RPBE has no dispersion, so it binds large fragments too weakly, to the slab and to each other. A star marks what is adsorbed. Energies are electronic, with no zero-point energy unless they say so. PET-MAD ran with D3 dispersion. The slab is Mo32Si80, with its lowest 64 atoms held, in a cell of 1.65 nm² by 30 Å, with a dipole correction. Its k-mesh is 2×2 shifted for structures and 2×2 shifted for energies, which are extrapolated from a Gaussian smearing of 0.2 eV. Each energy had a search for lower electronic states. rev-vdW-DF2's also tested for a magnet, and the other methods have spin only where it found one. In a bond or a structure the slab's atoms are marked (s) and the layer's (l), and z is from the slab's highest atom under the layer alone. Atoms count as bonded within 1.22 times the sum of their covalent radii plus 0.1 Å, and hollows of different stacking aren't told apart. Wavenumbers are with the slab held still, so by the reduced mass the stretch of a bond to one of its atoms is too low, by up to about half where that atom is much the lighter. The layer is held still too, so the stretch of a heavy atom's bond to one of its light atoms can be several times too low. The layer's copies are spectators, and whatever the equation names is added to them. Every structure has that same count, which stay whole on the slab but are arranged anew, and its energy is taken against the layer alone, as its own search arranged it, which needn't be the lowest way. What is added can squeeze the spectators into the rest of a small cell, which can cost more than on a wide face at this coverage. Only a metal atom that is added, bare or in a complex, may bond to spectators, and not if one of its ligands is their like. Any other bond to one counts as another species, and so as another step. Whether such a layer would form, or last at a process's temperature, isn't tested here. Each reactant and product is at its lowest found, in a cell of its own with the whole layer. But Mo(N(CH3)2)4* was sought by landing the free molecule, so a lower form may lie behind a barrier. A path may pass through such a form, and the values still count from the given one.", "the_layer_alone_in_rev-vdW-DF2": {"copies_by_their_bonds": {"I to 1 Si": 8}}, "search": "The learned potential PET-MAD began 18 scans and 40 guesses with the bonds half made, tried tops in 112 further arrangements of the spectators, and refined the lowest. A further search put DFT's top on the clean face among the spectators. DFT tried only the lowest few paths, and a lower one may exist. Moves between sites, of the spectators too, are taken to be faster than the step.", "known_errors": ["Against 15 barriers of small molecules on Ru, Rh, Ir and NiAl, derived from measurements (three are those of functionals that match molecular beams, one of them RPBE), the mean absolute error was 0.41 eV (46% of the mean size) in rev-vdW-DF2, 0.50 (55%) in r²SCAN+rVV10, 0.35 (39%) in optB88-vdW and 0.16 (18%) in RPBE. On average rev-vdW-DF2 put the 7 from the gas 0.56 eV (77%) too low, the 5 splittings on the surface 0.29 eV (31%) too low and the 3 recombinations 0.28 eV (22%) too high. In rev-vdW-DF2, 29 differences between them of over 0.2 eV (0.87 on average) were 58% off, and 86% had the right sign. So rev-vdW-DF2 missed our pass mark (0.2 eV and 25%, with differences under 50% off and 85% right in sign). RPBE met it. Trends between faces are barely tested. No measured case had a halogen, a precursor or a large ligand, or was on Mo or a silicide.", "In all 26 whole reactions that were checked against tabulated enthalpies (of metal halides, carbonyls and RuO₄), all four methods put the way from the gaseous precursor to the film too far uphill, by a mean 1.6 to 1.9 eV a molecule (47% to 57% of the mean size). Their spread doesn't show this error, and how it's shared among the steps is unknown.", "That check is of clean faces. Among spectators only two values were checked, water's binding among O on Ru and CO's barrier to burning among O on Rh (with 0.44 of a layer, against the measured 0.5), and the mean absolute error was 0.18 eV (20% of the mean size) in rev-vdW-DF2, 0.33 (37%) in r²SCAN+rVV10, 0.18 (21%) in optB88-vdW and 0.27 (30%) in RPBE. These are too few for a pass.", "A lower arrangement may exist. A fragment that is no step's reactant has seldom had such a start.", "Of 161 random states and tops on covered faces, a search twice as long from another seed found one lower by over 0.1 eV for 29 (18%), by 1.12 eV at most, and only a higher one for 25. It found one for 1 of the 2 that had none.", "In 14 random cases with no spin in the narrower cells, VASP's r²SCAN+rVV10 gave the saddles' heights over their two ends within 0.008 eV of this program's on average (1.0% of their mean size), and 0.04 eV at worst."], "outcome": "The top is a saddle that was converged on DFT's forces, with a negative curvature along its mode. DFT relaxations from its two sides gave the structures before and after it. Those could stop at 0.05 eV/Å, so either may be a shelf and no true minimum.", "top_above_the_reactants_eV": {"covered": {"rev-vdW-DF2": 1.28, "r²SCAN+rVV10": 1.41, "optB88-vdW": 1.28, "RPBE": 2.23, "range": "0.95 eV, 61% of their mean size (0.13 eV without RPBE)"}, "clean": {"rev-vdW-DF2": 1.21, "r²SCAN+rVV10": 1.2, "optB88-vdW": 1.2, "RPBE": 1.21}}, "top_above_the_free_molecule_eV": {"covered": {"rev-vdW-DF2": -0.31, "r²SCAN+rVV10": -0.5, "optB88-vdW": -0.54, "RPBE": 1.78, "range": "2.32 eV, 296% of their mean size (0.23 eV without RPBE)", "signs": "differ, but only by RPBE's"}, "clean": {"rev-vdW-DF2": -1.94, "r²SCAN+rVV10": -2.22, "optB88-vdW": -1.99, "RPBE": 0.92}}, "rise_of_the_top_from_the_clean_face_eV": {"rev-vdW-DF2": 1.63, "r²SCAN+rVV10": 1.72, "optB88-vdW": 1.45, "RPBE": 0.86, "range": "0.86 eV, 61% of their mean size (0.27 eV without RPBE)", "signs": "agree"}, "rates": {"about": "By transition-state theory, at kT/h over the highest in free energy of the top and the two sides, with no tunnelling, diffusion or count of equivalent paths. Where two fragments meet, a constant is per site, and is to be multiplied by both coverages. The adsorbate's atoms vibrate harmonically on a rigid slab, with imaginary modes and those under 50 cm⁻¹ raised to that, which understates the entropy of what is loosely bound. They leave out the layer's own vibrations and the entropy of its arrangements. The products apart have no energy here, so no rise to them is counted.", "°C": [200, 300, 400], "forward": {"rev-vdW-DF2_zero_point_change_to_the_top_eV": -0.15, "rev-vdW-DF2_prefactor_over_the_top_at_300_°C_per_s": "2.2e+12", "log10_rate_constant_per_s": {"rev-vdW-DF2": [0.2, 2.3, 3.9], "r²SCAN+rVV10": [-1.2, 1.2, 2.9], "optB88-vdW": [0.2, 2.4, 3.9], "RPBE": [-9.9, -6.0, -3.2], "range": [10.1, 8.4, 7.1], "range_without_RPBE": [1.4, 1.2, 1.0]}}, "from_the_gas": {"about": "Of an ideal gas that is trapped at every collision, and then either leaves or takes this step, on 15 sites a nm². It assumes a free way to where the path begins, which may be a ready hole in the layer, so the real chance may be orders of magnitude lower.", "collisions_per_site_and_s_at_10_Pa": [4900.0, 4400.0, 4100.0], "log10_chance_per_collision_if_the_way_in_is_free": {"rev-vdW-DF2": [-2.4, -2.9, -3.2], "r²SCAN+rVV10": [-0.5, -1.2, -1.7], "optB88-vdW": [-0.3, -0.9, -1.5], "RPBE": [-24.6, -21.3, -18.8], "range": [24.3, 20.4, 17.3], "range_without_RPBE": [2.1, 2.0, 1.7]}}}, "in_rev-vdW-DF2": {"apart": {"Mo(N(CH3)2)4*": "it lies clear of the slab"}, "along_the_path": {"before": {"eV_against_the_top_on_the_structures_mesh": -0.56, "parting_C16–H17_Å": 1.11, "bonded": "no bond to the slab"}, "top": {"eV_against_the_top_on_the_structures_mesh": 0.0, "parting_C16–H17_Å": 1.69, "bonded": "H to 1 Si; Mo to a spectator's I"}, "after": {"eV_against_the_top_on_the_structures_mesh": -0.27, "parting_C16–H17_Å": 3.06, "bonded": "H to 1 Si; Mo to a spectator's I"}}, "at_the_top": {"bonds_to_the_slab_Å": {"H17–Si(s)": [1.58]}, "own_bonds_Å": {"Mo1–N6": 1.91, "C2–N6": 1.46, "N6–C7": 1.45, "Mo1–N15": 2.03, "C11–N15": 1.47, "N15–C16": 1.32, "Mo1–N24": 1.92, "C20–N24": 1.46, "N24–C25": 1.47, "Mo1–N33": 1.95, "C29–N33": 1.46, "N33–C34": 1.46}, "bader_charge_e": 0.33, "bader_charges_e": {"Mo1": 1.86, "C2": 0.31, "N6": -1.08, "C7": 0.34, "C11": 0.29, "N15": -1.17, "C16": 0.5, "C20": 0.32, "N24": -1.04, "C25": 0.32, "C29": 0.33, "N33": -1.03, "C34": 0.33}, "work_function_eV": {"the_layer_alone": 5.38, "with_it": 3.62}, "wavenumbers_cm-1": "403i 32 38 43 57 60 70 84 93 98 101 110 122 125 132 156 162 175 184 191 195 196 211 222 243 271 278 285 298 313 326 343 345 354 430 551 554 561 570 585 863 920 926 930 936 989 1011 1017 1025 1044 1049 1053 1057 1087 1093 1096 1100 1120 1135 1149 1211 1220 1227 1239 1331 1377 1381 1383 1384 1400 1403 1408 1410 1416 1420 1423 1426 1428 1430 1433 1436 1437 1445 1447 1450 1454 1463 1566 2874 2880 2888 2893 2895 2900 2912 2917 2920 2940 2947 2952 2952 2975 2980 2982 3010 3027 3029 3032 3037 3040 3096", "to_the_nearest_spectators_Å": ["Mo1–I(l) 3.35", "H19–I(l) 2.82", "H4–I(l) 3.04", "H12–I(l) 3.09"], "structure_Å": "Mo1 0.00 0.00 5.23; C2 -2.79 -0.52 4.88; H3 -3.51 -0.72 5.69; H4 -3.22 -0.87 3.93; H5 -2.66 0.57 4.78; N6 -1.51 -1.17 5.14; C7 -1.58 -2.62 5.25; H8 -0.62 -3.03 5.57; H9 -2.35 -2.90 6.00; H10 -1.84 -3.08 4.28; C11 1.20 2.55 4.11; H12 2.15 2.33 3.58; H13 1.41 2.64 5.18; H14 0.81 3.50 3.73; N15 0.26 1.46 3.84; C16 -0.39 1.54 2.69; H17 0.75 1.26 1.49; H18 -1.04 0.71 2.39; H19 -0.59 2.53 2.26; C20 2.19 -2.00 5.76; H21 3.13 -1.99 5.18; H22 2.41 -2.44 6.75; H23 1.48 -2.65 5.23; N24 1.66 -0.65 5.93; C25 2.61 0.21 6.64; H26 2.91 -0.26 7.59; H27 3.52 0.36 6.03; H28 2.16 1.19 6.85; C29 -0.59 0.70 8.06; H30 -1.64 0.53 8.36; H31 -0.17 1.44 8.76; H32 -0.04 -0.24 8.17; N33 -0.51 1.19 6.68; C34 -1.18 2.47 6.53; H35 -0.69 3.25 7.15; H36 -2.23 2.41 6.86; H37 -1.17 2.81 5.49; Si(s) 1.04 1.20 -0.06; I(l) 0.79 -1.77 2.49; I(l) -2.44 4.64 2.54; I(l) -3.28 -2.78 1.56; I(l) 4.34 4.24 2.51"}}, "notes": ["Mo(N(CH3)2)4* is bound differently on the clean face (Mo to 1 Mo and 3 Si; N to 1 Si (×2)), so the two faces' values are of unlike states.", "The two faces' tops are bound in unlike ways, so their difference includes a change of path."], "doubts": ["The barrier to getting through the layer from the gas has no estimate here, and may be what limits this step.", "Some of these results are doubtful; see the notes after them."], "notes_on_the_results": {"doubts": ["Mo(N(CH3)2)4* has no bond to the surface, but a Bader charge of +0.65 e in rev-vdW-DF2. The energy of such a transfer of charge depends on the cell's area, and these functionals tend to overstate it.", "In rev-vdW-DF2 1 of 6 starts of Mo(N(CH3)2)4* on the clean face didn't stay as they were. The lowest of those became Mo(N(CH3)2)3* + N(CH3)2*, 0.16 eV below the given state, which may be short-lived."]}, "run_times": ["a search for a fragment's layers with the learned potential PET-MAD (132 atoms): 2,333 s on 16 vCPUs (AMD EPYC).", "anneals by molecular dynamics, and relaxations with a learned potential, and not DFT (120 atoms): 35 s on one shared H100.", "relaxations with a learned potential, and not DFT (120 atoms): 1 s on one shared H100.", "rev-vdW-DF2 relaxation of a slab in our DFT code, 5 runs (120 atoms): 101 to 462 s each on 16 vCPUs (AMD EPYC, Intel Xeon).", "rev-vdW-DF2 single point on a slab in our DFT code, with a search for lower electronic states, 4 runs (120 to 157 atoms): 49 to 1,028 s each on 16 vCPUs (AMD EPYC, Intel Xeon).", "a search for a fragment's poses with the learned potential PET-MAD (149 atoms): 2,435 s on 16 vCPUs (AMD EPYC).", "a search for a step's saddles with the learned potential PET-MAD, 3 runs (149 to 157 atoms): 2,737 to 5,617 s each on 16 vCPUs (AMD EPYC, Intel Xeon).", "a search for a fragment's poses among spectators with the learned potential PET-MAD (157 atoms): 833 s on 16 vCPUs (AMD EPYC).", "rev-vdW-DF2 search for a saddle and its ends in our DFT code, with the learned potential PET-MAD choosing the steps, 2 runs (157 atoms): 3,141 to 3,147 s each on 16 vCPUs (AMD EPYC, Intel Xeon).", "r²SCAN+rVV10 single point on a slab in our DFT code, with a search for lower electronic states, 2 runs (120 to 157 atoms): 521 to 554 s each on 16 vCPUs (Intel Xeon).", "optB88-vdW single point on a slab in our DFT code, with a search for lower electronic states, 2 runs (120 to 157 atoms): 50 to 135 s each on 16 vCPUs (AMD EPYC, Intel Xeon).", "RPBE single point on a slab in our DFT code, with a search for lower electronic states, 2 runs (120 to 157 atoms): 38 to 70 s each on 16 vCPUs (AMD EPYC, Intel Xeon).", "rev-vdW-DF2 force constants of an adsorbate by finite differences in our DFT code, 7 runs (157 atoms): 1,511 to 6,606 s each on 16 vCPUs (AMD EPYC, Intel Xeon)."]}